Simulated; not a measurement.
{"formula": "CsBiCo2Cl8", "space_group": "R-3", "property": "band gap", "method": {"name": "HSE06, without phonons or spin–orbit coupling, but for the values that name the coupling", "program": "dft", "known_error": "In our tests on 44 magnetic insulators of 3d metals, HSE06 missed the measured gap, mostly an edge of absorption, by 0.7 eV on average, and was usually too wide."}, "notes": ["Excitations within a partly filled d shell can absorb light far below this gap.", "That is with the moments along c, and is only an estimate, since a magnet's band edges may be other states in the two methods.", "Coordinates of k are in the reciprocal axes of the conventional cell.", "The remaining notes are on the crystal's structure and ground state.", "r²SCAN+U+rVV10 can choose the wrong magnetic order, or give one to a crystal that really has none."], "caution": "The crystal's structure or ground state is in some doubt; see the notes after the results.", "values": {"band_gap_eV": 4.08, "gap_type": "indirect", "valence_top_at": "zone-boundary point k = (0, 0.5, 1)", "conduction_bottom_at": "zone-boundary point k = (0.5, 0, 0.5)", "least_direct_gap_eV": 4.11, "least_direct_gap_at": "zone-boundary point k = (0, 0.5, 1)", "band_gap_with_spin_orbit_eV": 3.5, "sizes_of_the_largest_moments_within_atomic_spheres_μB": {"Co": 2.57}}, "structure": {"cell": {"a": 6.436, "c": 27.657}, "sites": [["Cs", "3a", 0, 0, 0], ["Bi", "3b", 0, 0, 0.5], ["Co", "6c", 0, 0, 0.2509], ["Cl", "6c", 0, 0, 0.3306], ["Cl", "18f", -0.0127, 0.3401, 0.4436]], "relaxed_in": "r²SCAN+U+rVV10 (U = 2.3 eV on Co)", "starting_structure": "a calculated one from the Alexandria database"}, "ground_state": {"method": "r²SCAN+U+rVV10", "program": "dft", "energy_above_hull_meV_per_atom": 55, "band_gap_eV": 3.13, "band_gap_with_spin_orbit_eV": 2.55, "magnetic_order": "antiferromagnetic"}, "notes_on_the_results": {"notes": ["The gap with spin–orbit coupling is HSE06's, less the 0.58 eV that the coupling takes from the gap in r²SCAN+U+rVV10 on this structure.", "The remaining notes are on the crystal's structure and ground state.", "The crystal's relaxation moved far from the starting structure."]}, "run_times": {"this_property": ["HSE06 single point with band energies (12 atoms, 25 k-points, bands at 6 k-points, spin-polarised): 2.1 min on 16 vCPUs (Intel Xeon)."]}}